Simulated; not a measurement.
{"film": "amorphous GeSe", "guest": "Ru", "charge": "0", "method": "Plane-wave PAW DFT in our DFT code, at Γ, in fixed periodic cells with one added atom of the guest. Many starts were proposed by a learned potential, and r²SCAN found every structure here, with a cutoff of 330 eV, coarse grids and a held total spin. Energies are single points at those structures, with a free spin and the program's search for lower electronic states, in r²SCAN, r²SCAN+rVV10 and PBEsol at 570 eV, and in HSE06 and DD-PBE0 at 510 eV. (The cutoffs are smooth, and the program's warnings quote their upper ends, 10% higher.) Another method may prefer another site, spin or path than r²SCAN's. DD-PBE0 is PBE0 with 1/ε∞ of exact exchange, here 0.11. A full shell with a wide gap was tested for a magnetic state only in r²SCAN. There is no spin–orbit coupling, and no thermal or zero-point term. A cell's highest filled and lowest empty Kohn–Sham levels are given where they lie at the guest, shifted for its images, which can put them outside the gap.", "cells": "The film is modelled by 6 periodic cells, with no surface, which were chosen from 10 for a low energy and a wide gap. First a learned NEP potential quenched them from the melt at a median rate of about 0.5 K/ps under 0.3 GPa, and the learned PET-MAD-S 1.6 annealed those. r²SCAN, in an earlier build of our DFT code, then aged each by keeping whichever of over 100 local disturbances lowered it, and r²SCAN+rVV10 relaxed it to zero stress. This record uses 2 of them.", "check_against_measurements": "This film and charge haven't been checked. In the method's main check, which it missed, singly charged ions' barriers in SiO₂ and As₂Se₃ were about a quarter too low. Six looser comparisons were from 56% too low to 31% too high, and four disputed or doubtful measurements were missed by factors of 2 to 9.", "known_errors": "Cells' barriers scatter by a median 21% of their mean. A missed chain leaves a barrier too high, and a missed site too low. Searched twice as hard from another seed, 11 barriers under 2.8 eV moved by a mean of 7% (37% at worst). Higher ones are usually too high: 11 moved by a mean of 12% (39% at worst), mostly downwards. The RPA, at r²SCAN's structures, differed from 113 full shells' barriers by a mean of 4%, and VASP's r²SCAN from 14 barriers by 1%. In cells four times as large, 9 barriers at charge +1 moved by a mean of 1.4%, and 3 other saddles weren't found again. Real films have rarer and deeper traps, and other defects, than a few small cells do.", "film_alone": {"atoms_in_a_cell": {"Ge": 52, "Se": 52}, "density_g_per_cm3": 4.72, "r²SCAN_permittivity_at_Γ_as_a_median_of_three_cells": {"static": 15.19, "optical": 8.98}, "gap_at_Γ_eV": {"r²SCAN": 0.98, "r²SCAN+rVV10": 0.97, "PBEsol": 0.78, "HSE06": 1.33, "DD-PBE0": 1.3}}, "definitions": "A cell's barrier is the highest top on the lowest chain of hops found that takes the guest from its lowest site to a site at least 10 Å away, and counts from the lowest site. The search, in r²SCAN, pulled the guest from the low sites in many directions, ran elastic bands between some of them, converged the saddles that mattered, and relaxed to both sides of each. The other methods were run only at the first site and r²SCAN's one or two highest tops, so they can miss their own highest. It's that atom's own barrier, with no field and no other defect. The charge is the whole cell's, and the barrier has no correction for its images. The film's strain energy is that of its atoms as they stand, with the guest taken away, over the untouched film. Its lasting change compares the last site with the first, each emptied and relaxed. Two of the film's atoms count as bonded up to 0.33 Å over their covalent radii's sum, unless both are Si, Ge, B or P and they share two or more N, O or C neighbours. A bond is listed as broken or made only if their distance also changes by over 0.5 Å, and a metal's contacts with metals, Si or Ge aren't listed.", "this_charge's_mean_energy_over_the_stablest_at_mid-gap_eV": {"r²SCAN": 0.0, "HSE06": 0.0}, "methods_spread_percent_of_r²SCAN's": 19, "methods_agree_on_the_cells'_order": true, "rates": {"about": "log₁₀ of the rate a second of such a move, from each method's mean barrier, with an assumed prefactor of 10¹³ a second, no field, and the film and the charge unchanged. An error of 0.2 eV is 1.5 powers of ten at 400 °C.", "100 °C": {"r²SCAN": -25.1, "r²SCAN+rVV10": -24.5, "PBEsol": -19.8, "HSE06": -27.0, "DD-PBE0": -22.8, "r²SCAN's_slowest_and_fastest_cells": [-27.8, -22.4]}, "400 °C": {"r²SCAN": -8.1, "r²SCAN+rVV10": -7.8, "PBEsol": -5.2, "HSE06": -9.2, "DD-PBE0": -6.8, "r²SCAN's_slowest_and_fastest_cells": [-9.6, -6.6]}}, "by_cell": {"cell 1": {"search": "7 paths that a learned potential proposed, 267 pulls (89 of them drawing together atoms of the film that had lost a bond) and 7 bands met 232 sites and 34 converged saddles, in 18,143 force calls, of which the last 4,066 gained little or nothing.", "r²SCAN": {"lowest_site": {"film's_bonds_changed": {"broken": {"Ge–Se": 4, "Ge–Ge": 1}, "made": {"Ge–Ge": 1, "Ge–Se": 3}}, "neighbours_Å": "Ge 2.38, Ge 2.43, Ge 2.48, Se 2.48, Se 2.53, Se 2.56", "guest's_Bader_charge_e": 0.03, "cell's_moment_μB": 0, "film's_strain_energy_eV": 1.74}, "highest_top": {"distance_from_the_lowest_site_Å": 5.5, "film's_bonds_changed_since_then": {"broken": {"Ge–Ge": 1, "Ge–Se": 6}, "made": {"Ge–Se": 6, "Ge–Ge": 1}}, "neighbours_Å": "Ge 2.27, Ge 2.33, Se 2.45, Ge 2.54, Se 2.60, Ge 3.18", "guest's_Bader_charge_e": -0.11, "cell's_moment_μB": 0, "highest_filled_level": {"over_the_film's_valence_edge_eV": 0.17, "share_on_the_guest": 0.31}, "film's_strain_energy_eV": 2.08, "atoms_within_3.6_Å_of_the_guest_xyz": "Ge 1.17 -1.64 -1.06; Ge 1.99 1.06 0.59; Se -2.09 -1.26 0.26; Ge -1.14 0.14 2.27; Se -1.19 1.00 -2.08; Ge 0.54 -2.80 1.40; Ge -3.25 0.44 -0.97"}, "hops": [{"top_eV": 2.52, "neighbours_at_the_top_Å": "Ge 2.30, Ge 2.41, Ge 2.43, Se 2.63, Se 2.64, Ge 2.73", "next_site_eV": 0.87, "neighbours_there_Å": "Ge 2.32, Ge 2.35, Ge 2.38, Ge 2.45, Se 2.60, Se 2.73, Se 3.24", "guest_moves_Å": 3.3, "film's_largest_move_Å": 1.9, "lesser_sites_passed": 4}, {"top_eV": 1.67, "next_site_eV": 1.03, "guest_moves_Å": 1.2, "film's_largest_move_Å": 1.2, "lesser_sites_passed": 2}, {"top_eV": 2.62, "neighbours_at_the_top_Å": "Ge 2.27, Ge 2.33, Se 2.45, Ge 2.54, Se 2.60, Ge 3.18", "next_site_eV": 1.24, "guest_moves_Å": 2.3, "film's_largest_move_Å": 1.1, "lesser_sites_passed": 1}, {"top_eV": 2.36, "next_site_eV": 1.01, "neighbours_there_Å": "Ge 2.26, Ge 2.41, Se 2.49, Se 2.54, Se 2.55, Ge 3.17", "guest_moves_Å": 2.2, "film's_largest_move_Å": 2.0, "lesser_sites_passed": 8}, {"top_eV": 2.23, "top_is": "the highest point of a pull or a band, as no saddle converged", "neighbours_at_the_top_Å": "Ge 2.24, Se 2.44, Se 2.49, Se 2.53, Ge 2.80, Ge 3.16", "next_site_eV": 1.14, "neighbours_there_Å": "Ge 2.33, Se 2.40, Se 2.44, Se 2.48, Se 2.56", "guest_moves_Å": 2.1, "film's_largest_move_Å": 1.0, "lesser_sites_passed": 1}, {"top_eV": 2.0, "neighbours_at_the_top_Å": "Ge 2.35, Se 2.39, Se 2.42, Se 2.52, Ge 3.15", "next_site_eV": 1.51, "neighbours_there_Å": "Se 2.42, Se 2.47, Ge 2.50, Ge 2.51, Se 2.54, Se 3.12, Ge 3.14", "guest_moves_Å": 1.7, "film's_largest_move_Å": 1.4}], "film's_bonds_changed_at_the_end": {"broken": {"Ge–Ge": 1, "Ge–Se": 6}, "made": {"Ge–Se": 5, "Ge–Ge": 2}}, "lasting_change_in_the_film_eV": 0.17}}}, "doubts": ["Some of these results are doubtful; see the notes after them."], "notes_on_the_results": {"doubts": ["The highest top in cell 2 is the highest point of a pull or a band, as no saddle converged, so it's rough."]}, "run_times": ["further relaxations at one charge, in r²SCAN at the searches' cutoff, in our DFT code, 2 runs (105 atoms): 3,793 to 5,553 s each on 16 vCPUs (Intel Xeon).", "a stretch of the search for hops, in r²SCAN at the searches' cutoff, in our DFT code, 4 runs (105 atoms): 2,661 to 8,736 s each on 16 vCPUs (AMD EPYC 9755, Intel Xeon).", "searches for saddles and their ends with a learned potential, and not DFT, 4 runs (105 atoms): 348 to 855 s each on one shared H100.", "saddles from proposed paths, in r²SCAN at the searches' cutoff, in our DFT code, 2 runs (105 atoms): 8,733 to 14,756 s each on 16 vCPUs (AMD EPYC, Intel Xeon).", "a stretch of the search for hops, in r²SCAN at the searches' cutoff, in our DFT code, 2 runs (105 atoms): 1,729 to 3,844 s each on one H100.", "single points in r²SCAN, with the search for lower states, in our DFT code, 8 runs (104 to 105 atoms): 145 to 7,230 s each on 8 vCPUs (AMD EPYC, Intel Xeon).", "single points in r²SCAN, then r²SCAN+rVV10, then PBEsol, with the search for lower states, in our DFT code, 5 runs (105 atoms): 522 to 2,343 s each on 8 vCPUs (AMD EPYC, Intel Xeon).", "single points in HSE06, then DD-PBE0, with the search for lower states, in our DFT code, 5 runs (105 atoms): 53 to 70 s each on one H100.", "relaxations of the film with the guest taken out, in r²SCAN at the searches' cutoff, in our DFT code, 2 runs (104 atoms): 945 to 2,390 s each on 4 vCPUs (Intel Xeon).", "bands that could complete a lower chain, in r²SCAN at the searches' cutoff, in our DFT code (105 atoms): 88 s on one H100."]}